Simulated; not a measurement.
{"formula": "SrRuO3", "space_group": "Pm-3m", "property": "pair of antisites", "of": {"defect": "Ru and Sr on each other's sites", "charge": 0}, "method": {"name": "r²SCAN supercell, relaxed in a fixed cell", "program": "dft", "known_error": "It wasn't checked against measurement; in seven tests a larger cell changed it by up to 0.34 eV, and may change it by more where the two atoms aren't neighbours or leave their sites."}, "notes": ["The remaining notes are on the crystal's structure and ground state.", "A real form can lie above another if it is made at high pressure or temperature. DFT can also misrank two forms, as r²SCAN puts rutile above anatase, and hcp Co above bcc.", "Without a U, r²SCAN can turn an insulating oxide or halide with moments into a metal.", "r²SCAN can give a metal moments that are too large, or that the real one lacks, and can choose the wrong order."], "caution": "The crystal's structure or ground state is in some doubt; see the notes after the results.", "structure": {"cell": {"a": 3.938}, "sites": [["Sr", "1a", 0, 0, 0], ["Ru", "1b", 0.5, 0.5, 0.5], ["O", "3c", 0, 0.5, 0.5]], "relaxed_in": "r²SCAN", "starting_structure": "a calculated one from the Materials Project"}, "values": {"energy_to_exchange_two_nearby_atoms_eV": null}, "ground_state": {"method": "r²SCAN", "program": "dft", "energy_above_hull_meV_per_atom": 26, "magnetic_order": "ferromagnetic"}, "notes_on_the_results": {"notes": ["Its energy isn't settled. The crystal itself has a lower form, into which the defect lets it relax. With both atoms back on their own sites, the supercell of 60 atoms relaxes to 22 meV per atom under the crystal, or 1.32 eV in all. There O has moved furthest, by 0.34 Å, and to within 0.1 Å the space group is Imma. In a supercell of 60 atoms that repeats every 9.6 Å, the calculation gave 5.21 eV for the exchange of Ru–Sr (3.41 Å). The swap is set against the supercell relaxed without it, which lies 1.32 eV under the undistorted crystal. The cell's net moment changed by −7.19 μB. A lone swap's energy in this crystal may be very different, so nothing here counts as a value. A learned potential (PET-OMat) finds the crystal itself ready to distort, as DFT does, so DFT started from the undistorted crystal. Other minima weren't looked for, and one may be lower.", "The remaining notes are on the crystal's structure and ground state.", "The crystal lies 26 meV per atom above another structure of this formula, one from the Materials Project in space group Pnma.", "The ground state leaves out spin–orbit coupling, which is strong on Ru, and can change or remove the moments, and with them the order and any gap."]}, "run_times": {"this_property": ["The learned potential PET-OMat, relaxations of a supercell with an antisite pair (60 atoms, 1 defect position): 27 s on 16 vCPUs (Intel Xeon).", "r²SCAN relaxation in a fixed cell, 3 runs (60 atoms, 3×3×3 k-mesh, spin-polarised): from 93 s (5 steps) to 4.1 min (11 steps) on 16 vCPUs (AMD EPYC), summing to 7.7 min.", "r²SCAN single point, 3 runs (60 atoms, spin-polarised): from 81 s (3×3×3 k-mesh) to 7.2 min (6×6×6 k-mesh) on 16 vCPUs (AMD EPYC), summing to 15 min.", "r²SCAN single point, 2 runs (5 atoms, spin-polarised): 10 s (324 k-points) and 44 s (2,592 k-points) on 4 vCPUs (AMD EPYC).", "Together these used 6.3 vCPU-hours.", "Its runs, timed or not, include those on the perfect crystal."]}}